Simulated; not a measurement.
{"formula": "Ag(AsF6)F", "space_group": "Pnma", "property": "shifts of the vibrations at Γ with pressure", "method": {"name": "harmonic modes at Γ, from force constants by displacements in r²SCAN, in cells with 2% less and more volume, with the shape and atoms relaxed, in the same magnetic order", "program": "The DFT code, with our own scripts for the modes and their slopes", "known_error": "We haven't tested a magnet's slopes against measurement, but in 14 insulators without moments, half of 62 measured slopes, all under 10 cm⁻¹ per GPa, were met within 0.4."}, "notes": ["A Grüneisen parameter is −d ln ν/d ln V, and a slope is that times the frequency over the bulk modulus, both at zero pressure and 0 K.", "A line whose frequency is imaginary or zero is given no shift.", "Under 50 cm⁻¹ neither a Grüneisen parameter nor a slope counts as a value, since a small error in the forces can change them much.", "In our tests, two codes' Grüneisen parameters differed by up to 0.15 for lines above 170 cm⁻¹, and mostly by up to 0.4 for those from 90 to 150, and none under 90 was compared. For a line near 90 cm⁻¹ that pressure softens fast, they were −5.9 and −4.4.", "Polar modes are taken at their transverse frequencies.", "A negative frequency is an imaginary one.", "The remaining notes are on the crystal's structure and ground state.", "r²SCAN can choose the wrong magnetic order, or give one to a crystal that really has none."], "caution": "Some of these results are doubtful; see the notes after them.", "structure": {"cell": {"a": 7.645, "b": 7.052, "c": 9.775}, "sites": [["Ag", "4c", 0.1367, 0.25, 0.2425], ["As", "4c", 0.3053, 0.25, 0.5601], ["F", "4c", 0.0134, 0.25, 0.0164], ["F", "4c", 0.1035, 0.25, 0.6334], ["F", "4c", 0.3899, 0.25, 0.1839], ["F", "8d", 0.1215, 0.5747, 0.1718], ["F", "8d", 0.2397, 0.0771, 0.4412]], "relaxed_in": "r²SCAN", "starting_structure": "a measured one from the Crystallography Open Database"}, "values": {"highest_mode_slope_cm-1_per_GPa": 5.4, "highest_mode_gruneisen_parameter": 0.18, "least_gruneisen_parameter_of_modes_from_50_cm-1": -2.4, "modes": [{"frequency_cm-1": -16, "symmetry": "B3g", "allowed_in": "Raman", "gruneisen_parameter": null, "slope_cm-1_per_GPa": null, "kinetic_energy_and_motion": "F 96%; turns AsF₆ groups"}, {"frequency_cm-1": 12, "symmetry": "B1g", "allowed_in": "Raman", "gruneisen_parameter": null, "slope_cm-1_per_GPa": null, "kinetic_energy_and_motion": "F 90%; turns AsF₆ groups"}, {"frequency_cm-1": 32, "symmetry": "Au", "allowed_in": "neither Raman nor infrared", "gruneisen_parameter": null, "slope_cm-1_per_GPa": null, "kinetic_energy_and_motion": "F 70%, As 28%; shifts AsF₆ groups"}, {"frequency_cm-1": 36, "symmetry": "Ag", "allowed_in": "Raman", "gruneisen_parameter": null, "slope_cm-1_per_GPa": null, "kinetic_energy_and_motion": "Ag 58%, F 32%"}, {"frequency_cm-1": 47, "symmetry": "B2g", "allowed_in": "Raman", "gruneisen_parameter": null, "slope_cm-1_per_GPa": null, "kinetic_energy_and_motion": "F 62%, As 21%, Ag 17%"}, {"frequency_cm-1": 49, "symmetry": "B1g", "allowed_in": "Raman", "gruneisen_parameter": null, "slope_cm-1_per_GPa": null, "kinetic_energy_and_motion": "Ag 54%, F 46%"}, {"frequency_cm-1": 51, "symmetry": "Ag", "allowed_in": "Raman", "gruneisen_parameter": 0.4, "slope_cm-1_per_GPa": 0.8, "kinetic_energy_and_motion": "F 51%, As 27%, Ag 22%; shifts AsF₆ groups"}, {"frequency_cm-1": 52, "symmetry": "B1u", "allowed_in": "infrared", "gruneisen_parameter": 2.3, "slope_cm-1_per_GPa": 4.8, "kinetic_energy_and_motion": "F 61%, As 39%; shifts AsF₆ groups"}, {"frequency_cm-1": 54, "symmetry": "B3u", "allowed_in": "infrared", "gruneisen_parameter": -0.2, "slope_cm-1_per_GPa": -0.5, "kinetic_energy_and_motion": "F 58%, Ag 34%"}, {"frequency_cm-1": 62, "symmetry": "B2g", "allowed_in": "Raman", "gruneisen_parameter": 2.4, "slope_cm-1_per_GPa": 6.0, "kinetic_energy_and_motion": "F 60%, As 39%; shifts AsF₆ groups"}, {"frequency_cm-1": 63, "symmetry": "B3g", "allowed_in": "Raman", "gruneisen_parameter": 0.8, "slope_cm-1_per_GPa": 2.0, "kinetic_energy_and_motion": "F 47%, Ag 27%, As 26%; shifts AsF₆ groups"}, {"frequency_cm-1": 63, "symmetry": "B1u", "allowed_in": "infrared", "gruneisen_parameter": -2.4, "slope_cm-1_per_GPa": -5.9, "kinetic_energy_and_motion": "F 95%; turns AsF₆ groups"}, {"frequency_cm-1": 65, "symmetry": "Au", "allowed_in": "neither Raman nor infrared", "gruneisen_parameter": 1.1, "slope_cm-1_per_GPa": 2.8, "kinetic_energy_and_motion": "F 54%, Ag 40%"}, {"frequency_cm-1": 67, "symmetry": "Ag", "allowed_in": "Raman", "gruneisen_parameter": 1.1, "slope_cm-1_per_GPa": 3.0, "kinetic_energy_and_motion": "F 66%, As 20%"}, {"frequency_cm-1": 67, "symmetry": "B3u", "allowed_in": "infrared", "gruneisen_parameter": -0.8, "slope_cm-1_per_GPa": -2.0, "kinetic_energy_and_motion": "F 60%, Ag 26%"}, {"frequency_cm-1": 68, "symmetry": "B2u", "allowed_in": "infrared", "gruneisen_parameter": 1.2, "slope_cm-1_per_GPa": 3.2, "kinetic_energy_and_motion": "F 92%; turns AsF₆ groups"}, {"frequency_cm-1": 68, "symmetry": "B1g", "allowed_in": "Raman", "gruneisen_parameter": 4.5, "slope_cm-1_per_GPa": 12.0, "kinetic_energy_and_motion": "F 65%, As 34%; shifts AsF₆ groups"}, {"frequency_cm-1": 71, "symmetry": "B2g", "allowed_in": "Raman", "gruneisen_parameter": -0.8, "slope_cm-1_per_GPa": -2.4, "kinetic_energy_and_motion": "F 76%, Ag 22%; turns AsF₆ groups"}, {"frequency_cm-1": 82, "symmetry": "Au", "allowed_in": "neither Raman nor infrared", "gruneisen_parameter": 0.5, "slope_cm-1_per_GPa": 1.4, "kinetic_energy_and_motion": "F 88%; turns AsF₆ groups"}, {"frequency_cm-1": 94, "symmetry": "B3g", "allowed_in": "Raman", "gruneisen_parameter": 1.9, "slope_cm-1_per_GPa": 6.9, "kinetic_energy_and_motion": "F 88%; turns AsF₆ groups"}, {"frequency_cm-1": 96, "symmetry": "B2u", "allowed_in": "infrared", "gruneisen_parameter": 3.1, "slope_cm-1_per_GPa": 11.5, "kinetic_energy_and_motion": "F 94%; turns AsF₆ groups"}, {"frequency_cm-1": 98, "symmetry": "Ag", "allowed_in": "Raman", "gruneisen_parameter": 0.1, "slope_cm-1_per_GPa": 0.2, "kinetic_energy_and_motion": "F 79%, As 17%"}, {"frequency_cm-1": 100, "symmetry": "Au", "allowed_in": "neither Raman nor infrared", "gruneisen_parameter": 0.0, "slope_cm-1_per_GPa": 0.1, "kinetic_energy_and_motion": "F 91%"}, {"frequency_cm-1": 103, "symmetry": "B3g", "allowed_in": "Raman", "gruneisen_parameter": 0.9, "slope_cm-1_per_GPa": 3.6, "kinetic_energy_and_motion": "F 85%"}, {"frequency_cm-1": 113, "symmetry": "B3u", "allowed_in": "infrared", "gruneisen_parameter": 0.9, "slope_cm-1_per_GPa": 3.8, "kinetic_energy_and_motion": "F 63%, As 30%; shifts AsF₆ groups"}, {"frequency_cm-1": 122, "symmetry": "B2u", "allowed_in": "infrared", "gruneisen_parameter": 3.6, "slope_cm-1_per_GPa": 17.5, "kinetic_energy_and_motion": "F 56%, Ag 34%"}, {"frequency_cm-1": 125, "symmetry": "B1u", "allowed_in": "infrared", "gruneisen_parameter": -0.4, "slope_cm-1_per_GPa": -2.1, "kinetic_energy_and_motion": "F 53%, Ag 36%"}, {"frequency_cm-1": 126, "symmetry": "Ag", "allowed_in": "Raman", "gruneisen_parameter": 0.4, "slope_cm-1_per_GPa": 1.8, "kinetic_energy_and_motion": "Ag 83%, F 16%"}, {"frequency_cm-1": 129, "symmetry": "B3u", "allowed_in": "infrared", "gruneisen_parameter": 0.3, "slope_cm-1_per_GPa": 1.8, "kinetic_energy_and_motion": "Ag 79%, F 16%"}, {"frequency_cm-1": 130, "symmetry": "B2g", "allowed_in": "Raman", "gruneisen_parameter": -0.1, "slope_cm-1_per_GPa": -0.5, "kinetic_energy_and_motion": "F 57%, Ag 29%"}, {"frequency_cm-1": 141, "symmetry": "B3g", "allowed_in": "Raman", "gruneisen_parameter": 3.0, "slope_cm-1_per_GPa": 16.9, "kinetic_energy_and_motion": "F 46%, Ag 43%"}, {"frequency_cm-1": 154, "symmetry": "Au", "allowed_in": "neither Raman nor infrared", "gruneisen_parameter": 3.8, "slope_cm-1_per_GPa": 23.1, "kinetic_energy_and_motion": "F 60%, Ag 39%"}, {"frequency_cm-1": 156, "symmetry": "B1g", "allowed_in": "Raman", "gruneisen_parameter": 2.8, "slope_cm-1_per_GPa": 16.9, "kinetic_energy_and_motion": "F 83%"}, {"frequency_cm-1": 167, "symmetry": "B1u", "allowed_in": "infrared", "gruneisen_parameter": -0.4, "slope_cm-1_per_GPa": -2.8, "kinetic_energy_and_motion": "Ag 66%, F 33%"}, {"frequency_cm-1": 173, "symmetry": "B2g", "allowed_in": "Raman", "gruneisen_parameter": -0.21, "slope_cm-1_per_GPa": -1.4, "kinetic_energy_and_motion": "Ag 72%, F 26%"}, {"frequency_cm-1": 181, "symmetry": "B1g", "allowed_in": "Raman", "gruneisen_parameter": 0.91, "slope_cm-1_per_GPa": 6.5, "kinetic_energy_and_motion": "F 76%, Ag 24%"}, {"frequency_cm-1": 181, "symmetry": "B2u", "allowed_in": "infrared", "gruneisen_parameter": 0.67, "slope_cm-1_per_GPa": 4.8, "kinetic_energy_and_motion": "F 79%, Ag 21%"}, {"frequency_cm-1": 208, "symmetry": "Ag", "allowed_in": "Raman", "gruneisen_parameter": 1.12, "slope_cm-1_per_GPa": 9.2, "kinetic_energy_and_motion": "F 99%"}, {"frequency_cm-1": 208, "symmetry": "B3u", "allowed_in": "infrared", "gruneisen_parameter": 1.1, "slope_cm-1_per_GPa": 9.1, "kinetic_energy_and_motion": "F 99%"}, {"frequency_cm-1": 228, "symmetry": "B1g", "allowed_in": "Raman", "gruneisen_parameter": 0.39, "slope_cm-1_per_GPa": 3.5, "kinetic_energy_and_motion": "F 99%; bends AsF₆ groups"}, {"frequency_cm-1": 230, "symmetry": "B3g", "allowed_in": "Raman", "gruneisen_parameter": 0.19, "slope_cm-1_per_GPa": 1.8, "kinetic_energy_and_motion": "F 97%; bends AsF₆ groups"}, {"frequency_cm-1": 236, "symmetry": "B1g", "allowed_in": "Raman", "gruneisen_parameter": 0.33, "slope_cm-1_per_GPa": 3.1, "kinetic_energy_and_motion": "F 99%; bends AsF₆ groups"}, {"frequency_cm-1": 236, "symmetry": "B3g", "allowed_in": "Raman", "gruneisen_parameter": 0.6, "slope_cm-1_per_GPa": 5.6, "kinetic_energy_and_motion": "F 97%; bends AsF₆ groups"}, {"frequency_cm-1": 237, "symmetry": "B2u", "allowed_in": "infrared", "gruneisen_parameter": 0.06, "slope_cm-1_per_GPa": 0.6, "kinetic_energy_and_motion": "F 100%; bends AsF₆ groups"}, {"frequency_cm-1": 237, "symmetry": "Au", "allowed_in": "neither Raman nor infrared", "gruneisen_parameter": 0.73, "slope_cm-1_per_GPa": 6.8, "kinetic_energy_and_motion": "F 99%; bends AsF₆ groups"}, {"frequency_cm-1": 241, "symmetry": "Au", "allowed_in": "neither Raman nor infrared", "gruneisen_parameter": 0.01, "slope_cm-1_per_GPa": 0.1, "kinetic_energy_and_motion": "F 100%; bends AsF₆ groups"}, {"frequency_cm-1": 250, "symmetry": "B2u", "allowed_in": "infrared", "gruneisen_parameter": 0.97, "slope_cm-1_per_GPa": 9.6, "kinetic_energy_and_motion": "F 96%; bends AsF₆ groups"}, {"frequency_cm-1": 251, "symmetry": "B2g", "allowed_in": "Raman", "gruneisen_parameter": 0.39, "slope_cm-1_per_GPa": 3.8, "kinetic_energy_and_motion": "F 99%; bends AsF₆ groups"}, {"frequency_cm-1": 254, "symmetry": "Ag", "allowed_in": "Raman", "gruneisen_parameter": 0.31, "slope_cm-1_per_GPa": 3.1, "kinetic_energy_and_motion": "F 98%; bends AsF₆ groups"}, {"frequency_cm-1": 262, "symmetry": "B1u", "allowed_in": "infrared", "gruneisen_parameter": 0.59, "slope_cm-1_per_GPa": 6.1, "kinetic_energy_and_motion": "F 100%; bends AsF₆ groups"}, {"frequency_cm-1": 262, "symmetry": "B3u", "allowed_in": "infrared", "gruneisen_parameter": 0.48, "slope_cm-1_per_GPa": 5.0, "kinetic_energy_and_motion": "F 97%; bends AsF₆ groups"}, {"frequency_cm-1": 312, "symmetry": "B1u", "allowed_in": "infrared", "gruneisen_parameter": 0.87, "slope_cm-1_per_GPa": 10.7, "kinetic_energy_and_motion": "Ag 57%, F 43%"}, {"frequency_cm-1": 315, "symmetry": "B2g", "allowed_in": "Raman", "gruneisen_parameter": 0.88, "slope_cm-1_per_GPa": 10.9, "kinetic_energy_and_motion": "Ag 55%, F 45%"}, {"frequency_cm-1": 344, "symmetry": "B2u", "allowed_in": "infrared", "gruneisen_parameter": 0.09, "slope_cm-1_per_GPa": 1.3, "kinetic_energy_and_motion": "F 98%; bends AsF₆ groups"}, {"frequency_cm-1": 345, "symmetry": "Au", "allowed_in": "neither Raman nor infrared", "gruneisen_parameter": 0.14, "slope_cm-1_per_GPa": 1.9, "kinetic_energy_and_motion": "F 98%; bends AsF₆ groups"}, {"frequency_cm-1": 353, "symmetry": "B1g", "allowed_in": "Raman", "gruneisen_parameter": 0.11, "slope_cm-1_per_GPa": 1.5, "kinetic_energy_and_motion": "F 100%; bends AsF₆ groups"}, {"frequency_cm-1": 355, "symmetry": "B3g", "allowed_in": "Raman", "gruneisen_parameter": 0.17, "slope_cm-1_per_GPa": 2.3, "kinetic_energy_and_motion": "F 100%; bends AsF₆ groups"}, {"frequency_cm-1": 356, "symmetry": "Ag", "allowed_in": "Raman", "gruneisen_parameter": 0.01, "slope_cm-1_per_GPa": 0.1, "kinetic_energy_and_motion": "F 98%; bends AsF₆ groups"}, {"frequency_cm-1": 358, "symmetry": "B3u", "allowed_in": "infrared", "gruneisen_parameter": 0.04, "slope_cm-1_per_GPa": 0.6, "kinetic_energy_and_motion": "F 96%; bends AsF₆ groups"}, {"frequency_cm-1": 358, "symmetry": "B2g", "allowed_in": "Raman", "gruneisen_parameter": 0.07, "slope_cm-1_per_GPa": 1.0, "kinetic_energy_and_motion": "F 98%; bends AsF₆ groups"}, {"frequency_cm-1": 359, "symmetry": "B1u", "allowed_in": "infrared", "gruneisen_parameter": 0.1, "slope_cm-1_per_GPa": 1.5, "kinetic_energy_and_motion": "F 94%; bends AsF₆ groups"}, {"frequency_cm-1": 362, "symmetry": "B3u", "allowed_in": "infrared", "gruneisen_parameter": 0.09, "slope_cm-1_per_GPa": 1.3, "kinetic_energy_and_motion": "F 81%, As 19%; bends AsF₆ groups"}, {"frequency_cm-1": 362, "symmetry": "B1u", "allowed_in": "infrared", "gruneisen_parameter": 0.16, "slope_cm-1_per_GPa": 2.3, "kinetic_energy_and_motion": "F 77%, As 22%; bends AsF₆ groups"}, {"frequency_cm-1": 370, "symmetry": "Ag", "allowed_in": "Raman", "gruneisen_parameter": 0.21, "slope_cm-1_per_GPa": 3.1, "kinetic_energy_and_motion": "F 88%; bends AsF₆ groups"}, {"frequency_cm-1": 373, "symmetry": "B2u", "allowed_in": "infrared", "gruneisen_parameter": 0.01, "slope_cm-1_per_GPa": 0.1, "kinetic_energy_and_motion": "F 71%, As 29%; bends AsF₆ groups"}, {"frequency_cm-1": 373, "symmetry": "B2g", "allowed_in": "Raman", "gruneisen_parameter": 0.32, "slope_cm-1_per_GPa": 4.7, "kinetic_energy_and_motion": "F 89%; bends AsF₆ groups"}, {"frequency_cm-1": 374, "symmetry": "B1u", "allowed_in": "infrared", "gruneisen_parameter": 0.03, "slope_cm-1_per_GPa": 0.4, "kinetic_energy_and_motion": "F 89%; bends AsF₆ groups"}, {"frequency_cm-1": 375, "symmetry": "Ag", "allowed_in": "Raman", "gruneisen_parameter": -0.03, "slope_cm-1_per_GPa": -0.5, "kinetic_energy_and_motion": "F 79%, As 20%; bends AsF₆ groups"}, {"frequency_cm-1": 376, "symmetry": "Au", "allowed_in": "neither Raman nor infrared", "gruneisen_parameter": 0.07, "slope_cm-1_per_GPa": 1.0, "kinetic_energy_and_motion": "F 70%, As 30%; bends AsF₆ groups"}, {"frequency_cm-1": 378, "symmetry": "B2g", "allowed_in": "Raman", "gruneisen_parameter": -0.02, "slope_cm-1_per_GPa": -0.3, "kinetic_energy_and_motion": "F 77%, As 22%; bends AsF₆ groups"}, {"frequency_cm-1": 379, "symmetry": "B3u", "allowed_in": "infrared", "gruneisen_parameter": 0.26, "slope_cm-1_per_GPa": 3.9, "kinetic_energy_and_motion": "F 85%; bends AsF₆ groups"}, {"frequency_cm-1": 386, "symmetry": "B3g", "allowed_in": "Raman", "gruneisen_parameter": 0.13, "slope_cm-1_per_GPa": 2.0, "kinetic_energy_and_motion": "F 74%, As 26%; bends AsF₆ groups"}, {"frequency_cm-1": 389, "symmetry": "B1u", "allowed_in": "infrared", "gruneisen_parameter": 0.18, "slope_cm-1_per_GPa": 2.8, "kinetic_energy_and_motion": "F 69%, As 31%; bends AsF₆ groups"}, {"frequency_cm-1": 392, "symmetry": "B1g", "allowed_in": "Raman", "gruneisen_parameter": 0.15, "slope_cm-1_per_GPa": 2.4, "kinetic_energy_and_motion": "F 73%, As 26%; bends AsF₆ groups"}, {"frequency_cm-1": 392, "symmetry": "Ag", "allowed_in": "Raman", "gruneisen_parameter": 0.15, "slope_cm-1_per_GPa": 2.4, "kinetic_energy_and_motion": "F 66%, As 33%; bends AsF₆ groups"}, {"frequency_cm-1": 395, "symmetry": "B2g", "allowed_in": "Raman", "gruneisen_parameter": 0.17, "slope_cm-1_per_GPa": 2.6, "kinetic_energy_and_motion": "F 70%, As 29%; bends AsF₆ groups"}, {"frequency_cm-1": 408, "symmetry": "B3u", "allowed_in": "infrared", "gruneisen_parameter": 0.06, "slope_cm-1_per_GPa": 1.0, "kinetic_energy_and_motion": "F 78%, As 22%; bends AsF₆ groups"}, {"frequency_cm-1": 450, "symmetry": "B1u", "allowed_in": "infrared", "gruneisen_parameter": 0.54, "slope_cm-1_per_GPa": 9.6, "kinetic_energy_and_motion": "F 100%; stretches Ag–F"}, {"frequency_cm-1": 450, "symmetry": "B2g", "allowed_in": "Raman", "gruneisen_parameter": 0.54, "slope_cm-1_per_GPa": 9.7, "kinetic_energy_and_motion": "F 100%; stretches Ag–F"}, {"frequency_cm-1": 522, "symmetry": "Ag", "allowed_in": "Raman", "gruneisen_parameter": 0.42, "slope_cm-1_per_GPa": 8.6, "kinetic_energy_and_motion": "F 86%; stretches Ag–F"}, {"frequency_cm-1": 523, "symmetry": "B3u", "allowed_in": "infrared", "gruneisen_parameter": 0.41, "slope_cm-1_per_GPa": 8.4, "kinetic_energy_and_motion": "F 85%, Ag 15%; stretches Ag–F"}, {"frequency_cm-1": 525, "symmetry": "B1g", "allowed_in": "Raman", "gruneisen_parameter": 0.27, "slope_cm-1_per_GPa": 5.5, "kinetic_energy_and_motion": "F 100%; stretches As–F antisymmetrically"}, {"frequency_cm-1": 526, "symmetry": "Au", "allowed_in": "neither Raman nor infrared", "gruneisen_parameter": 0.27, "slope_cm-1_per_GPa": 5.7, "kinetic_energy_and_motion": "F 100%; stretches As–F antisymmetrically"}, {"frequency_cm-1": 528, "symmetry": "B2g", "allowed_in": "Raman", "gruneisen_parameter": 0.43, "slope_cm-1_per_GPa": 8.9, "kinetic_energy_and_motion": "F 98%; stretches As–F antisymmetrically"}, {"frequency_cm-1": 530, "symmetry": "Ag", "allowed_in": "Raman", "gruneisen_parameter": 0.44, "slope_cm-1_per_GPa": 9.1, "kinetic_energy_and_motion": "F 96%; stretches As–F antisymmetrically"}, {"frequency_cm-1": 549, "symmetry": "B3g", "allowed_in": "Raman", "gruneisen_parameter": 0.37, "slope_cm-1_per_GPa": 8.1, "kinetic_energy_and_motion": "F 99%; stretches As–F antisymmetrically"}, {"frequency_cm-1": 552, "symmetry": "B2u", "allowed_in": "infrared", "gruneisen_parameter": 0.38, "slope_cm-1_per_GPa": 8.4, "kinetic_energy_and_motion": "F 99%; stretches As–F antisymmetrically"}, {"frequency_cm-1": 557, "symmetry": "B3u", "allowed_in": "infrared", "gruneisen_parameter": 0.42, "slope_cm-1_per_GPa": 9.2, "kinetic_energy_and_motion": "F 98%; stretches As–F antisymmetrically"}, {"frequency_cm-1": 563, "symmetry": "B1u", "allowed_in": "infrared", "gruneisen_parameter": 0.47, "slope_cm-1_per_GPa": 10.4, "kinetic_energy_and_motion": "F 98%; stretches As–F antisymmetrically"}, {"frequency_cm-1": 633, "symmetry": "B2u", "allowed_in": "infrared", "gruneisen_parameter": 0.11, "slope_cm-1_per_GPa": 2.8, "kinetic_energy_and_motion": "F 72%, As 28%; stretches As–F antisymmetrically"}, {"frequency_cm-1": 637, "symmetry": "B3g", "allowed_in": "Raman", "gruneisen_parameter": 0.12, "slope_cm-1_per_GPa": 3.0, "kinetic_energy_and_motion": "F 71%, As 29%; stretches As–F antisymmetrically"}, {"frequency_cm-1": 640, "symmetry": "Ag", "allowed_in": "Raman", "gruneisen_parameter": 0.16, "slope_cm-1_per_GPa": 4.2, "kinetic_energy_and_motion": "F 77%, As 23%; stretches As–F antisymmetrically"}, {"frequency_cm-1": 644, "symmetry": "B1u", "allowed_in": "infrared", "gruneisen_parameter": 0.2, "slope_cm-1_per_GPa": 5.2, "kinetic_energy_and_motion": "F 82%, As 18%; stretches As–F"}, {"frequency_cm-1": 645, "symmetry": "B2g", "allowed_in": "Raman", "gruneisen_parameter": 0.26, "slope_cm-1_per_GPa": 6.6, "kinetic_energy_and_motion": "F 88%; stretches As–F"}, {"frequency_cm-1": 649, "symmetry": "B3u", "allowed_in": "infrared", "gruneisen_parameter": 0.23, "slope_cm-1_per_GPa": 5.9, "kinetic_energy_and_motion": "F 95%; stretches As–F"}, {"frequency_cm-1": 652, "symmetry": "Au", "allowed_in": "neither Raman nor infrared", "gruneisen_parameter": 0.2, "slope_cm-1_per_GPa": 5.0, "kinetic_energy_and_motion": "F 72%, As 28%; stretches As–F antisymmetrically"}, {"frequency_cm-1": 652, "symmetry": "B1u", "allowed_in": "infrared", "gruneisen_parameter": 0.16, "slope_cm-1_per_GPa": 4.1, "kinetic_energy_and_motion": "F 87%; stretches As–F"}, {"frequency_cm-1": 662, "symmetry": "Ag", "allowed_in": "Raman", "gruneisen_parameter": 0.22, "slope_cm-1_per_GPa": 5.7, "kinetic_energy_and_motion": "F 92%; stretches As–F"}, {"frequency_cm-1": 664, "symmetry": "B1g", "allowed_in": "Raman", "gruneisen_parameter": 0.19, "slope_cm-1_per_GPa": 5.1, "kinetic_energy_and_motion": "F 70%, As 30%; stretches As–F antisymmetrically"}, {"frequency_cm-1": 672, "symmetry": "B2g", "allowed_in": "Raman", "gruneisen_parameter": 0.18, "slope_cm-1_per_GPa": 4.8, "kinetic_energy_and_motion": "F 81%, As 19%; stretches As–F"}, {"frequency_cm-1": 688, "symmetry": "B3u", "allowed_in": "infrared", "gruneisen_parameter": 0.19, "slope_cm-1_per_GPa": 5.2, "kinetic_energy_and_motion": "F 73%, As 27%; stretches As–F antisymmetrically"}, {"frequency_cm-1": 732, "symmetry": "B1u", "allowed_in": "infrared", "gruneisen_parameter": 0.22, "slope_cm-1_per_GPa": 6.3, "kinetic_energy_and_motion": "F 77%, As 23%; stretches As–F antisymmetrically"}, {"frequency_cm-1": 733, "symmetry": "Ag", "allowed_in": "Raman", "gruneisen_parameter": 0.21, "slope_cm-1_per_GPa": 6.0, "kinetic_energy_and_motion": "F 76%, As 24%; stretches As–F antisymmetrically"}, {"frequency_cm-1": 739, "symmetry": "B2g", "allowed_in": "Raman", "gruneisen_parameter": 0.23, "slope_cm-1_per_GPa": 6.6, "kinetic_energy_and_motion": "F 75%, As 25%; stretches As–F antisymmetrically"}, {"frequency_cm-1": 742, "symmetry": "B3u", "allowed_in": "infrared", "gruneisen_parameter": 0.18, "slope_cm-1_per_GPa": 5.4, "kinetic_energy_and_motion": "F 74%, As 26%; stretches As–F antisymmetrically"}], "bulk_modulus_GPa": 25, "percent_change_of_axes_for_1_percent_of_volume": {"a": 0.27, "b": 0.32, "c": 0.41}}, "ground_state": {"method": "r²SCAN", "program": "dft", "energy_above_hull_meV_per_atom": 0, "magnetic_order": "antiferromagnetic"}, "notes_on_the_results": {"notes": ["Those differ slightly, which adds to the error of any difference between the runs, and can by itself fail a check.", "The line at 12 cm⁻¹ would turn imaginary within the range of volume, so its slope holds only close to the relaxed crystal.", "The lowest frequency is too near zero to tell whether the crystal would distort, since for such a vibration a real one under 29 cm⁻¹ can't be told from an imaginary one.", "Its harmonic spectrum, by frozen waves, leaves it unsettled whether any mode is imaginary. The lowest came out at 16i cm⁻¹ at Γ.", "The remaining notes are on the crystal's structure and ground state.", "Without a U, the gap in r²SCAN of a compound with moments on an open d shell can be several times too narrow."]}, "run_times": {"this_property": ["r²SCAN relaxation in a fixed cell, 8 runs (36 atoms, 72 k-points, spin-polarised): from 69 s (2 steps) to 2.7 min (6 steps) on 16 vCPUs (AMD EPYC), summing to 15 min.", "r²SCAN finite-difference Γ-point phonons with their ground state (36 atoms, 54 k-points, spin-polarised): 25 min on 16 vCPUs (AMD EPYC).", "r²SCAN finite-difference Γ-point phonons with their ground state, 3 runs (36 atoms, 180 k-points, spin-polarised): 2.3 to 3.5 h each on 16 vCPUs (AMD EPYC), summing to 9.0 h.", "Together these used 154 vCPU-hours."]}}